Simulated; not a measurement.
{"step": "Mo(NH2)I3* → Mo(NH2)I2* + I*", "face": "β-Mo₂N(001)", "about": "Part of a network of reactions for the thermal atomic layer deposition of Mo2N on itself. The slab was cut from the crystal at rev-vdW-DF2's lattice (a = 4.244, c = 7.987 Å), and is 10.3 Å thick, with its lowest 67% of atoms held and Mo and N outermost. In rev-vdW-DF2 it had the lowest surface energy of 12 endings with the film's own formula, of 8 low-index faces that aren't polar, each in its smallest cell. In rev-vdW-DF2's tests of this slab with Cl, CO and an adatom, a finer k-mesh than the energies' moved an energy of adsorption by up to 0.03 eV (1.3%), a wider cell (where the site was the same) by 0.01 eV (0.4%), and more held layers by 0.01 eV (0.6%), where the percentages are of those energies' mean size. In rev-vdW-DF2 3.5% of the bulk crystal's phonon modes are imaginary, down to 125i cm⁻¹, so it may distort, though this slab didn't. By that functional's static energies this ending would take up more N wherever the film is stable, so a lone fragment here binds to a face that would probably be partly covered. Vibrations are taken on a rigid slab, so by the reduced mass the stretch of a bond to one of its N, other than H's, can be a quarter or more too low. The film is taken to be this form of the crystal, though it may grow in another, or be amorphous.", "method": "Plane-wave PAW DFT in our DFT code. rev-vdW-DF2 made the structures and vibrations, from starts that learned potentials proposed, and r²SCAN+rVV10, optB88-vdW and RPBE are single points on those structures. optB88-vdW is close kin to rev-vdW-DF2, so their agreement shows little, and RPBE has no dispersion, so it binds large fragments too weakly. A star marks what is adsorbed. Each fragment is alone in its cell on a clean face, where a film that grows is crowded and rough. Energies are electronic, with no zero-point energy unless they say so. The slab is Mo72N36, with its lowest 72 atoms held, in a cell of 1.08 nm² by 25 Å, with a dipole correction. Its k-mesh is 2×2 shifted for structures and 3×3 shifted for energies, which are extrapolated from a Gaussian smearing of 0.2 eV. Each energy had a search for lower electronic states. rev-vdW-DF2's also tested for a magnet, and the other methods have spin only where it found one. Wavenumbers are with the slab held still, so by the reduced mass the stretch of a bond to one of its atoms is too low, by up to about half where that atom is much the lighter. Reactants and products are each at their lowest found, and apart, from runs that aren't among those timed here. Atoms count as bonded within 1.22 times the sum of their covalent radii plus 0.1 Å, and hollows of different stacking aren't told apart.", "search": "The learned potential PET-MAD began 18 scans and 40 guesses with the bonds half made, and refined the lowest, which it also tried at 24 other places. Another learned potential climbed from 32 copies of the lowest tops. DFT tried 4 of the lowest paths, and a lower one may exist. Moves between sites and conformers are taken to be faster than the step. One calculator jumped between all these structures, which is the likely cause of any warning on its trajectory's energy.", "known_errors": ["Against 15 barriers of small molecules on Ru, Rh, Ir and NiAl, derived from measurements (three are those of functionals that match molecular beams, one of them RPBE), the mean absolute error was 0.41 eV (46% of the mean size) in rev-vdW-DF2, 0.50 (55%) in r²SCAN+rVV10, 0.35 (39%) in optB88-vdW and 0.16 (18%) in RPBE. On average rev-vdW-DF2 put the 7 from the gas 0.56 eV (77%) too low, the 5 splittings on the surface 0.29 eV (31%) too low and the 3 recombinations 0.28 eV (22%) too high. In rev-vdW-DF2, 29 differences between them of over 0.2 eV (0.87 on average) were 58% off, and 86% had the right sign. So rev-vdW-DF2 missed our pass mark (0.2 eV and 25%, with differences under 50% off and 85% right in sign). RPBE met it. Trends between faces are barely tested. No measured case had a halogen, a precursor or a large ligand, or was on Mo or a silicide.", "In all 26 whole reactions that were checked against tabulated enthalpies (of metal halides, carbonyls and RuO₄), all four methods put the way from the gaseous precursor to the film too far uphill, by a mean 1.6 to 1.9 eV a molecule (47% to 57% of the mean size). Their spread doesn't show this error, and how it's shared among the steps is unknown.", "A random 162 steps were searched again on PET-MAD alone, about three times as hard and from another seed. In rev-vdW-DF2 its top was over 0.1 eV lower (about 14% of a typical barrier) in 24, and that much higher in 11. Only 10 of the lower ones were converged saddles that lead to the products, and those were at most 0.5 eV lower.", "As a test of the program alone, VASP made r²SCAN+rVV10 single points on the same structures for 1099 steps of smaller fragments without spin. Its barriers differed from our DFT code's by a mean 0.004 eV (0.6% of their mean size), and by at most 0.03."], "outcome": "The top is a saddle that was converged on DFT's forces, with a negative curvature along its mode. DFT relaxations from its two sides gave the structures before and after it. Those could stop at 0.05 eV/Å, so either may be a shelf and no true minimum.", "top_above_the_reactants_eV": {"rev-vdW-DF2": 0.24, "r²SCAN+rVV10": -0.08, "optB88-vdW": 0.23, "RPBE": -0.02, "range": "0.32 eV, 225% of their mean size (0.32 eV without RPBE)"}, "reaction_energy_eV": {"rev-vdW-DF2": -0.46, "r²SCAN+rVV10": -0.48, "optB88-vdW": -0.44, "RPBE": -0.51, "range": "0.07 eV, 15% of their mean size (0.04 eV without RPBE)", "signs": "agree"}, "rates": {"about": "By transition-state theory, at kT/h over the highest in free energy of the top and the two sides, with no tunnelling, diffusion or count of equivalent paths. Where two fragments meet, a constant is per site, and is to be multiplied by both coverages. The adsorbate's atoms vibrate harmonically on a rigid slab, with imaginary modes and those under 50 cm⁻¹ raised to that, which understates the entropy of what is loosely bound.", "°C": [200, 300, 400], "forward": {"rev-vdW-DF2_zero_point_change_to_the_top_eV": -0.02, "rev-vdW-DF2_prefactor_over_the_top_at_300_°C_per_s": "5.0e+12", "log10_rate_constant_per_s": {"rev-vdW-DF2": [10.3, 10.8, 11.1], "r²SCAN+rVV10": [13.0, 13.1, 13.1], "optB88-vdW": [10.4, 10.8, 11.1], "RPBE": [13.0, 13.0, 13.0], "range": [2.7, 2.3, 2.0], "range_without_RPBE": [2.7, 2.3, 2.0]}}, "backward": {"rev-vdW-DF2_zero_point_change_to_the_top_eV": -0.01, "rev-vdW-DF2_prefactor_over_the_top_at_300_°C_per_s": "4.1e+12", "log10_rate_constant_per_s": {"rev-vdW-DF2": [5.3, 6.6, 7.5], "r²SCAN+rVV10": [7.8, 8.8, 9.5], "optB88-vdW": [5.5, 6.8, 7.7], "RPBE": [7.4, 8.4, 9.0], "range": [2.5, 2.2, 2.0], "range_without_RPBE": [2.5, 2.2, 2.0]}}}, "in_rev-vdW-DF2": {"apart": {"Mo(NH2)I3*": "Mo to 3 Mo and 1 N; I to 1 Mo; I to 2 Mo (×2); N to 1 Mo", "Mo(NH2)I2*": "Mo to 3 Mo and 1 N; I to 2 Mo; I to 1 Mo; N to 1 Mo", "I*": "I to 4 Mo"}, "along_the_path": {"before": {"eV_against_the_top_on_the_structures_mesh": -0.09, "parting_Mo1–I3_Å": 2.82, "bonded": "Mo to 4 Mo; I to 1 Mo (×3); N to 1 Mo"}, "top": {"eV_against_the_top_on_the_structures_mesh": 0.0, "parting_Mo1–I3_Å": 3.27, "bonded": "Mo to 4 Mo; I to 1 Mo (×3); N to 1 Mo"}, "after": {"eV_against_the_top_on_the_structures_mesh": -0.77, "parting_Mo1–I3_Å": 4.51, "bonded": "Mo to 4 Mo; I to 1 Mo; I to 4 Mo (×2); N to 1 Mo"}}, "at_the_top": {"bonds_to_the_slab_Å": {"Mo1–Mo(s)": [2.73, 2.77, 2.81, 2.91], "I2–Mo(s)": [2.8], "I3–Mo(s)": [2.79], "I4–Mo(s)": [2.83], "N5–Mo(s)": [2.13]}, "own_bonds_Å": {"Mo1–I2": 2.82, "Mo1–I3": 3.27, "Mo1–I4": 2.89, "Mo1–N5": 2.09, "N5–H6": 1.03, "N5–H7": 1.03}, "bader_charge_e": -1.01, "bader_charges_e": {"Mo1": 0.71, "I2": -0.41, "I3": -0.45, "I4": -0.42, "N5": -1.16, "H6": 0.36, "H7": 0.36}, "work_function_eV": {"clean": 4.15, "with_it": 4.2}, "d_band_centre_of_the_bonded_atoms_when_clean_eV": -0.3, "moment_of_the_cell_μB": 1.34, "largest_move_of_a_slab_atom_Å": 0.19, "wavenumbers_cm-1": "50i 31 33 40 55 68 90 105 115 121 131 160 208 413 511 633 723 745 1479 3316 3400", "structure_Å": "Mo1 0.00 0.00 1.62; I2 -1.84 -2.01 2.35; I3 2.36 -2.15 2.33; I4 -1.90 1.97 2.57; N5 1.49 1.44 1.86; H6 1.21 2.31 2.33; H7 2.37 1.10 2.27; Mo(s) 1.56 1.56 -0.27; Mo(s) -1.43 -1.40 -0.35; Mo(s) 1.55 -1.36 -0.22; Mo(s) -1.34 1.55 -0.18"}}, "notes": ["Past the top further bonds part, to give Mo(NH2)I* + 2 I*, so the path doesn't end at the equation's products, and any backward rate follows only from detailed balance.", "In r²SCAN+rVV10 the top lies below the reactants or the products, so the barrier is only the rise to the higher of those."], "doubts": ["Some of these results are doubtful; see the notes after them."], "notes_on_the_results": {"doubts": ["Mo(NH2)I3* had the program's warning on its electronic state: density in vacuum.", "Mo(NH2)I2* had the program's warning on its electronic state: density in vacuum.", "The top has a moment in r²SCAN+rVV10 that differs from rev-vdW-DF2's by over 2 μB, so that energy may include the slab's own magnetism.", "The top had the program's warning on its electronic state: density in vacuum."]}, "run_times": ["a search for a fragment's poses with the learned potential PET-MAD (115 atoms): 821 s on 16 vCPUs (AMD EPYC).", "a search for a step's saddles with the learned potential PET-MAD (115 atoms): 805 s on 16 vCPUs (AMD EPYC).", "rev-vdW-DF2 search for a saddle and its ends in our DFT code, with the learned potential PET-MAD choosing the steps, 2 runs (115 atoms): 1,929 to 4,718 s each on 16 vCPUs (AMD EPYC).", "rev-vdW-DF2 relaxation of a slab in our DFT code (108 atoms): 56 s on 16 vCPUs (AMD EPYC).", "rev-vdW-DF2 single point on a slab in our DFT code, with a search for lower electronic states, 2 runs (108 atoms): 35 to 473 s each on 16 vCPUs (AMD EPYC, Intel Xeon).", "r²SCAN+rVV10 single point on a slab in our DFT code, with a search for lower electronic states (108 atoms): 332 s on 16 vCPUs (Intel Xeon).", "optB88-vdW single point on a slab in our DFT code, with a search for lower electronic states (108 atoms): 247 s on 16 vCPUs (Intel Xeon).", "RPBE single point on a slab in our DFT code, with a search for lower electronic states (108 atoms): 180 s on 16 vCPUs (Intel Xeon).", "searches for saddles and their ends with a learned potential, and not DFT (115 atoms): 28 s on one shared H100.", "rev-vdW-DF2 single point on a slab in our DFT code, with a search for lower electronic states (115 atoms): 799 s on 32 vCPUs (Intel Xeon).", "r²SCAN+rVV10 single point on a slab in our DFT code, with a search for lower electronic states (115 atoms): 1,769 s on 32 vCPUs (Intel Xeon).", "optB88-vdW single point on a slab in our DFT code, with a search for lower electronic states (115 atoms): 1,088 s on 32 vCPUs (Intel Xeon).", "RPBE single point on a slab in our DFT code, with a search for lower electronic states (115 atoms): 1,248 s on 32 vCPUs (Intel Xeon).", "rev-vdW-DF2 force constants of an adsorbate by finite differences in our DFT code, 2 runs (115 atoms): 1,058 to 1,156 s each on 16 vCPUs (AMD EPYC, Intel Xeon)."]}